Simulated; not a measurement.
{"formula": "LiCuCoF6", "space_group": "P4_2nm", "property": "band gap", "method": {"name": "HSE06, without phonons or spin–orbit coupling", "program": "dft", "known_error": "In our tests on 44 magnetic insulators of 3d metals, HSE06 missed the measured gap, mostly an edge of absorption, by 0.7 eV on average, and was usually too wide."}, "notes": ["Whether the gap is direct is judged in the zone of the magnetic cell, which is twice as large as the crystal's primitive cell and folds its bands.", "Excitations within a partly filled d shell can absorb light far below this gap.", "The remaining notes are on the crystal's structure and ground state.", "r²SCAN+U can choose the wrong magnetic order, or give one to a crystal that really has none."], "structure": {"cell": {"a": 4.527, "c": 9.311}, "sites": [["Li", "2a", 0, 0, 0], ["Cu", "2a", 0, 0, 0.3346], ["Co", "2a", 0, 0, 0.6661], ["F", "4c", 0.1985, 0.1985, 0.5086], ["F", "4c", 0.2039, 0.2039, 0.8282], ["F", "4c", 0.2099, 0.2099, 0.1676]], "relaxed_in": "r²SCAN+U (U = 2.3 eV on Co)", "starting_structure": "a calculated one from the Materials Project"}, "values": {"band_gap_eV": 2.92, "gap_type": "direct", "least_direct_gap_eV": 2.92, "sizes_of_the_largest_moments_within_atomic_spheres_μB": {"Co": 3.18, "Cu": 0.85, "F": 0.14}}, "ground_state": {"method": "r²SCAN+U", "program": "dft", "energy_above_hull_meV_per_atom": 9, "band_gap_eV": 0.6, "magnetic_order": "antiferromagnetic"}, "run_times": {"this_property": ["HSE06 single point with band energies (36 atoms, 32 k-points, bands at 2 k-points, spin-polarised): 66 s on 32 vCPUs (Intel Xeon)."]}}